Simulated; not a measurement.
{"formula": "KNp4O12", "space_group": "Im-3m", "property": "band gap", "method": {"name": "HSE06, without phonons or spin–orbit coupling", "program": "dft", "known_error": "We have no test on such magnets, and in our tests on four magnetic dioxides of actinides HSE06 missed the measured gap by 0.3 eV on average."}, "notes": ["Whether the gap is direct is left open, since the calculated cell is nearly 4 copies of a smaller one, whose bands it folds together.", "HSE06 with spin–orbit coupling isn't set up here for magnets.", "Spin–orbit coupling, which is left out, splits a partly filled f shell, and may change this gap markedly.", "The remaining notes are on the crystal's structure and ground state.", "A partly filled 5f shell has several states in r²SCAN, and a calculation can end in one that is up to 0.1 eV per atom above the lowest, with another gap and another ranking of the magnetic orders.", "The ground state's moments on neptunium are the spins alone, without the orbital moments that spin–orbit coupling brings. The real moments on neptunium, and their order, may be quite different, or they may vanish.", "r²SCAN can give a metal moments that are too large, or that the real one lacks, and can choose the wrong order."], "caution": "Some of these results are doubtful; see the notes after them.", "values": {"band_gap_eV": 1.78, "gap_type": null, "least_direct_gap_eV": null, "band_gap_with_spin_orbit_eV": null}, "structure": {"cell": {"a": 8.292}, "sites": [["K", "2a", 0, 0, 0], ["Np", "8c", 0.25, 0.25, 0.25], ["O", "24h", 0, 0.2456, 0.2456]], "relaxed_in": "r²SCAN", "starting_structure": "a calculated one from the Alexandria database"}, "ground_state": {"method": "r²SCAN", "program": "dft", "energy_above_hull_meV_per_atom": 67, "band_gap_eV": 0.0, "band_gap_with_spin_orbit_eV": 0.0, "magnetic_order": "ferrimagnetic"}, "notes_on_the_results": {"notes": ["HSE06's state is the lower of two that were found with the d or f orbitals filled differently, by 15 meV per atom.", "The structure was relaxed as a metal's, since r²SCAN leaves it no gap.", "The remaining notes are on the crystal's structure and ground state.", "In its magnetic order, a distortion strains the crystal by up to 0.4% and shifts atoms by up to 0.02 Å, which is averaged out in the structure that is given.", "r²SCAN puts the filled 5f levels of neptunium too high and the empty ones too low, which can close a gap, and then makes its magnetic order unreliable. Such salts are usually insulators, so the real crystal may well have a gap.", "Spin–orbit coupling takes the ground state's density of states at the Fermi level from 0.11 to 0.37 per eV per atom."]}, "run_times": {"this_property": ["HSE06 single point with band energies (17 atoms, 4×4×4 k-mesh, bands at 4 k-points, spin-polarised): 8.6 min on 16 vCPUs (AMD EPYC).", "HSE06 single point with band energies (17 atoms, 4×4×4 k-mesh, bands at 4 k-points, spin-polarised): 26 min on 32 vCPUs (AMD EPYC).", "PBEsol+U single point, 8 runs (17 atoms, 2×2×2 k-mesh, spin-polarised): 21 to 97 s each on 4 vCPUs (AMD EPYC), summing to 5.5 min.", "PBEsol+U search for the lowest filling of the orbitals (17 atoms, 2×2×2 k-mesh, spin-polarised, light settings): 2.8 min on 4 vCPUs (AMD EPYC).", "HSE06 single point with band energies, with its SCF unconverged (17 atoms, 4×4×4 k-mesh, bands at 4 k-points, spin-polarised): 2.4 min on 32 vCPUs (AMD EPYC).", "Together these used 18 vCPU-hours."]}}